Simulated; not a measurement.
{"formula": "Cs2UBr2F4", "space_group": "Immm", "property": "refractive index and optical absorption", "method": {"name": "r²SCAN+U by independent particles, moved to HSE06's gap, without excitons, local fields, phonons or spin–orbit coupling", "program": "dft", "known_error": "We have no test on magnets, and in our tests on 54 other crystals with direct gaps over 1.2 eV, it missed the refractive index measured below the gap by 3% on average."}, "notes": ["In a magnet one shift for all transitions is crude, and those within an ion's own shell, which colour many such crystals, are missing. With uranium, spin–orbit coupling could lower the edge by anything from almost nothing to about 1.2 eV, and no value from this spectrum is corrected for that. If p, d or f levels of uranium form a band edge, spin–orbit coupling mixes them, which can brighten a weak or forbidden transition, though not one that parity forbids, and can shrink the spread between polarisations. r²SCAN+U misplaces the f levels of uranium, so the transitions from or to them are unreliable.", "Spin–orbit coupling, which is left out, splits a partly filled f shell, and may change the gap and this spectrum markedly.", "The onsets share the error of HSE06's gap. We have no test on such magnets, and in our tests on four magnetic dioxides of actinides HSE06 missed the measured gap by 0.3 eV on average.", "The remaining notes are on the crystal's structure and ground state.", "The ground state's moments on uranium are the spins alone, without the orbital moments that spin–orbit coupling brings. The real moments on uranium, and their order, may be quite different, or they may vanish.", "An order of f orbitals can distort a crystal far more here than it really does.", "In our tests on UO₂, CeO₂ and CeF₃, the gap in r²SCAN+U was about 1 to 3 eV too narrow (against the measured gaps in Chen and Kaltsoyannis, J. Phys. Chem. C 126, 11426, 2022; Lukens et al., Chemical Science, 2023; and Itoh et al., Journal of Luminescence, 2009).", "With spin–orbit coupling a gap in r²SCAN+U is usually too narrow, so it needn't be nearer the real one than the gap without.", "r²SCAN+U can choose the wrong magnetic order, or give one to a crystal that really has none."], "caution": "Some of these results are doubtful; see the notes after them.", "structure": {"cell": {"a": 7.333, "b": 7.434, "c": 9.87}, "sites": [["Cs", "4i", 0, 0, 0.2311], ["U", "2b", 0, 0.5, 0.5], ["Br", "4j", 0.5, 0, 0.2917], ["F", "8n", 0.2883, 0.1968, 0]], "relaxed_in": "r²SCAN+U (U = 1 eV on uranium)", "starting_structure": "a calculated one from the Alexandria database"}, "values": {"refractive_index_at_long_wavelengths": 1.58, "electronic_permittivity": 2.51, "refractive_index_at_589_nm": 1.6, "refractive_index_at_589_nm_by_polarisation": {"along a": 1.59, "along b": 1.58, "along c": 1.64}, "birefringence_at_long_wavelengths": 0.054, "birefringence_at_589_nm": 0.061, "abbe_number": 48, "onset_of_direct_absorption_at_1_per_μm_eV": 5.72, "onset_above_band_gap_eV": 1.99, "onset_of_direct_absorption_at_10_per_μm_eV": 5.96, "direct_absorption_at_589_nm_per_μm": 0, "efficiency_of_an_ideal_solar_cell_0.5_μm_thick_by_direct_absorption_percent": 0.0}, "ground_state": {"method": "r²SCAN+U", "program": "dft", "energy_above_hull_meV_per_atom": 127, "magnetic_order": "ferromagnetic", "kind_of_order_is_decided_in_this_method": false}, "notes_on_the_results": {"notes": ["Every transition is moved up by 1.37 eV, which makes the least direct gap 3.74 eV, as in HSE06. That is also its band gap, to within 0.02 eV.", "The transition across r²SCAN+U's least direct gap, at Γ, is forbidden or nearly so: its Kane energy 2|p|²/m is under 0.01 eV. No transition at that point up to 3.0 eV higher has a mean Kane energy of 1 eV.", "Direct absorption that is under 1 per μm, but can still matter in a thick piece, begins at the least direct gap of 3.74 eV.", "Some polarisation reaches 1 per μm at 4.49 eV, but from 4.52 to 5.71 eV none does, and only at 5.75 eV do they all. By axis, it is first reached at 5.75 eV along a, 5.73 eV along b and 4.49 eV along c. In between, the strongest absorption falls back to 0.00 per μm, at 4.67 eV.", "Up to 11 eV, the mean ε₂, smoothed by 0.1 eV, has 5 peaks, of which the lowest in energy and the most prominent are 0.79 at 6.1 eV, 2.3 at 8.3 eV, 3.1 at 9.4 eV and 3.4 at 10.7 eV.", "A weaker band lies below the main absorption, and the onset at 1 per μm may be either's.", "The remaining notes are on the crystal's structure and ground state.", "The crystal's relaxation began in space group I4/mmm with 9 atoms in the primitive cell, and didn't keep that symmetry.", "The magnetic order is undecided, since the lowest states are too close to rank with confidence. The spins lie 7.2 Å or more apart and hardly couple, so they would be paramagnetic at all but the lowest temperatures."]}, "run_times": {"this_property": ["HSE06 single point with band energies, 2 runs (9 atoms, 3×3×3 k-mesh, bands at 6 k-points, spin-polarised): 1.7 to 3.1 min each on 16 vCPUs (Intel Xeon).", "PBEsol+U single point, 2 runs (9 atoms, 2×2×2 k-mesh, spin-polarised): 8 to 9 s each on 4 vCPUs (Intel Xeon).", "PBEsol+U search for the lowest filling of the orbitals (9 atoms, 2×2×2 k-mesh, spin-polarised, light settings): 24 s on 4 vCPUs (Intel Xeon).", "r²SCAN+U single point with independent-particle optics, 2 runs (9 atoms, 144 k-points, spin-polarised): 62 s (1 k-point for the optics, 30 empty bands) and 24 min (60 empty bands, k·p interpolation between the k-points) on 4 vCPUs (Intel Xeon).", "Together these used 3.0 vCPU-hours."]}}